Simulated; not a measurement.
{"material": "amorphous Ti₀.₆Mg₀.₄O₁.₆ on 4H-SiC", "family": "amorphous insulators on GaN and silicon carbide", "design": {"channel": "4H-SiC", "host": "Ti", "guest": "Mg", "share": 0.4, "nitrogen": 0}, "what": "one periodic stack of amorphous Ti₀.₆Mg₀.₄O₁.₆ and 4H-SiC(0001), with two interfaces", "formula": "Mg16Ti24C120H24O76Si120", "method": "Quenched from the melt with the learned potential PET-MAD, and partly relaxed in r²SCAN with the channel's inner planes held. The barriers use this stack's line-up, HSE06 edges for the channel, and dielectric-dependent PBE0 edges for the vibrating glass. The channel is two mirrored halves, whose backs are capped with hydrogen and face each other across a gap.", "check_against_measurements": {"summary": "Barriers for holes were compared with 18 photoemission values from three groups, mostly of simple oxides on GaN. A change of insulator within one group's values was 0.63 eV off, against 1.03 eV for predicting no change, but among the metal oxides alone it was hardly better than predicting no change. Barriers for electrons failed the same check (1.6 eV off, no better than no change), and oxynitrides, the interface's own dipole and the other properties are unchecked.", "properties": {"barrier for holes": {"bar": "missed, with an error in a change of 0.63 eV, where 0.5 was allowed and predicting no change gives 1.03", "least_change_taken_as_resolved": "0.65 eV"}}, "failed": {"barrier for electrons": "an error in a change of 1.63 eV, against a bar of 0.50 and 1.60 for predicting no change"}}, "known_limit": "Against 12 measured cases on GaN and SiC, ten of this method's conduction edges were within about 0.8 eV, as often high as low. MgO's was about 3 eV too low, and that of an oxide of Al and Ti 1.5 eV too high. So a change in the barrier for electrons between insulators was no better than predicting none.", "caveats": ["By our own rule, a cell is partly crystallised if its cations' strongest Bragg peak is over half a perfect crystal's. Glassy ones have 0.15 to 0.4 of it, and some lie between.", "The hybrid's gaps of these glasses can miss those of real films by about 2 eV either way. Silica's is 9.9 eV against a measured 8.9 (Afanas'ev and Stesmans, 2000), and MgO's barriers on GaN are 2.3 eV for holes and 0.1 for electrons, against a measured 1.2 and 2.8 (Supardan and colleagues, 2019)."], "quench_ps": 13.8, "partly_crystallised": false, "strongest_bragg_peak_of_the_cations": 0.317, "barriers_ev": {"electrons": -0.177, "holes": 2.221}, "r2scan_gap_at_one_k_point_ev": 1.822, "largest_force_left_ev_angstrom": 0.088, "structure_from_learned_potential": {"lattice_angstrom": [[9.228, 5.328, 0.0], [-9.228, 5.328, 0.0], [0.0, 0.0, 43.09]], "sites_fractional": [["Si", 0.9958, 0.4978, 0.6375], ["Si", 0.1663, 0.8357, 0.6361], ["Si", 0.0006, 0.003, 0.6346], ["Si", 0.17, 0.3369, 0.6359], ["Si", 0.3303, 0.6677, 0.6366], ["Si", 0.3326, 0.1727, 0.6362], ["Si", 0.501, 0.5017, 0.6359], ["Si", 0.668, 0.8355, 0.6367], ["Si", 0.4963, 0.9978, 0.6368], ["Si", 0.6633, 0.3309, 0.6368], ["Si", 0.8361, 0.6695, 0.6362], ["Si", 0.8337, 0.1673, 0.6363], ["C", 0.1635, 0.6669, 0.622], ["C", 0.3324, 0.0031, 0.622], ["C", 0.1664, 0.1693, 0.621], ["C", 0.3353, 0.5039, 0.6214], ["C", 0.499, 0.8329, 0.6222], ["C", 0.5001, 0.3355, 0.6211], ["C", 0.668, 0.6685, 0.6221], ["C", 0.8333, 0.0014, 0.6212], ["C", 0.6651, 0.1645, 0.6219], ["C", 0.8312, 0.4998, 0.6222], ["C", 0.001, 0.8356, 0.6211], ["C", 0.0006, 0.3341, 0.6219], ["Si", 0.1658, 0.6665, 0.578], ["Si", 0.3332, 0.0007, 0.5779], ["Si", 0.1667, 0.1672, 0.5774], ["Si", 0.3337, 0.5009, 0.5777], ["Si", 0.4998, 0.8332, 0.578], ["Si", 0.5001, 0.3337, 0.5776], ["Si", 0.6668, 0.6668, 0.5779], ["Si", 0.8331, 0.0003, 0.5775], ["Si", 0.6662, 0.1661, 0.578], ["Si", 0.8329, 0.4998, 0.5781], ["Si", 0.0003, 0.8335, 0.5774], ["Si", 0.0, 0.3334, 0.5779], ["C", 0.1667, 0.5, 0.5631], ["C", 0.3333, 0.8333, 0.5631], ["C", 0.1667, 1.0, 0.5631], ["C", 0.3333, 0.3333, 0.5631], ["C", 0.5, 0.6667, 0.5631], ["C", 0.5, 0.1667, 0.5631], ["C", 0.6667, 0.5, 0.5631], ["C", 0.8333, 0.8333, 0.5631], ["C", 0.6667, 1.0, 0.5631], ["C", 0.8333, 0.3333, 0.5631], ["C", 0.0, 0.6667, 0.5631], ["C", 0.0, 0.1667, 0.5631], ["Si", 0.1667, 0.5, 0.5191], ["Si", 0.3333, 0.8333, 0.5191], ["Si", 0.1667, 1.0, 0.5191], ["Si", 0.3333, 0.3333, 0.5191], ["Si", 0.5, 0.6667, 0.5191], ["Si", 0.5, 0.1667, 0.5191], ["Si", 0.6667, 0.5, 0.5191], ["Si", 0.8333, 0.8333, 0.5191], ["Si", 0.6667, 1.0, 0.5191], ["Si", 0.8333, 0.3333, 0.5191], ["Si", 0.0, 0.6667, 0.5191], ["Si", 0.0, 0.1667, 0.5191], ["C", 0.1667, 0.6667, 0.5045], ["C", 0.3333, 0.0, 0.5045], ["C", 0.1667, 0.1667, 0.5045], ["C", 0.3333, 0.5, 0.5045], ["C", 0.5, 0.8333, 0.5045], ["C", 0.5, 0.3333, 0.5045], ["C", 0.6667, 0.6667, 0.5045], ["C", 0.8333, 0.0, 0.5045], ["C", 0.6667, 0.1667, 0.5045], ["C", 0.8333, 0.5, 0.5045], ["C", 0.0, 0.8333, 0.5045], ["C", 0.0, 0.3333, 0.5045], ["Si", 0.1667, 0.6667, 0.4607], ["Si", 0.3333, 0.0, 0.4607], ["Si", 0.1667, 0.1667, 0.4607], ["Si", 0.3333, 0.5, 0.4607], ["Si", 0.5, 0.8333, 0.4607], ["Si", 0.5, 0.3333, 0.4607], ["Si", 0.6667, 0.6667, 0.4607], ["Si", 0.8333, 0.0, 0.4607], ["Si", 0.6667, 0.1667, 0.4607], ["Si", 0.8333, 0.5, 0.4607], ["Si", 0.0, 0.8333, 0.4607], ["Si", 0.0, 0.3333, 0.4607], ["C", 1.0, 0.5, 0.4462], ["C", 0.1667, 0.8333, 0.4462], ["C", 0.0, 0.0, 0.4462], ["C", 0.1667, 0.3333, 0.4462], ["C", 0.3333, 0.6667, 0.4462], ["C", 0.3333, 0.1667, 0.4462], ["C", 0.5, 0.5, 0.4462], ["C", 0.6667, 0.8333, 0.4462], ["C", 0.5, 1.0, 0.4462], ["C", 0.6667, 0.3333, 0.4462], ["C", 0.8333, 0.6667, 0.4462], ["C", 0.8333, 0.1667, 0.4462], ["Si", 1.0, 0.5, 0.4022], ["Si", 0.1667, 0.8333, 0.4022], ["Si", 0.0, 0.0, 0.4022], ["Si", 0.1667, 0.3333, 0.4022], ["Si", 0.3333, 0.6667, 0.4022], ["Si", 0.3333, 0.1667, 0.4022], ["Si", 0.5, 0.5, 0.4022], ["Si", 0.6667, 0.8333, 0.4022], ["Si", 0.5, 1.0, 0.4022], ["Si", 0.6667, 0.3333, 0.4022], ["Si", 0.8333, 0.6667, 0.4022], ["Si", 0.8333, 0.1667, 0.4022], ["C", 0.1667, 0.6667, 0.3876], ["C", 0.3333, 0.0, 0.3876], ["C", 0.1667, 0.1667, 0.3876], ["C", 0.3333, 0.5, 0.3876], ["C", 0.5, 0.8333, 0.3876], ["C", 0.5, 0.3333, 0.3876], ["C", 0.6667, 0.6667, 0.3876], ["C", 0.8333, 0.0, 0.3876], ["C", 0.6667, 0.1667, 0.3876], ["C", 0.8333, 0.5, 0.3876], ["C", 0.0, 0.8333, 0.3876], ["C", 0.0, 0.3333, 0.3876], ["H", 0.1667, 0.6667, 0.3628], ["H", 0.3333, 0.0, 0.3628], ["H", 0.1667, 0.1667, 0.3628], ["H", 0.3333, 0.5, 0.3628], ["H", 0.5, 0.8333, 0.3628], ["H", 0.5, 0.3333, 0.3628], ["H", 0.6667, 0.6667, 0.3628], ["H", 0.8333, 0.0, 0.3628], ["H", 0.6667, 0.1667, 0.3628], ["H", 0.8333, 0.5, 0.3628], ["H", 0.0, 0.8333, 0.3628], ["H", 0.0, 0.3333, 0.3628], ["Si", 0.9995, 0.5003, 0.9979], ["Si", 0.1644, 0.8341, 0.9982], ["Si", 0.9954, 0.9981, 0.9979], ["Si", 0.1663, 0.3329, 0.999], ["Si", 0.3335, 0.6677, 0.0005], ["Si", 0.3296, 0.1645, 0.9991], ["Si", 0.5006, 0.5004, 0.0], ["Si", 0.6663, 0.8339, 0.0011], ["Si", 0.4967, 0.9976, 0.0006], ["Si", 0.6656, 0.3337, 0.0013], ["Si", 0.8318, 0.6645, 0.9994], ["Si", 0.8345, 0.1677, 0.9999], ["C", 0.1655, 0.667, 0.0135], ["C", 0.3315, 0.9992, 0.0141], ["C", 0.1626, 0.1642, 0.0138], ["C", 0.3335, 0.5, 0.014], ["C", 0.5, 0.8336, 0.0153], ["C", 0.4977, 0.3324, 0.0146], ["C", 0.6664, 0.6669, 0.0143], ["C", 0.8325, 0.0003, 0.0143], ["C", 0.6654, 0.1658, 0.0142], ["C", 0.8336, 0.4996, 0.0146], ["C", 0.9973, 0.8331, 0.0136], ["C", 0.0003, 0.3347, 0.0139], ["Si", 0.1661, 0.6667, 0.0578], ["Si", 0.3326, 0.9997, 0.0581], ["Si", 0.1655, 0.1658, 0.0578], ["Si", 0.3332, 0.4998, 0.0582], ["Si", 0.5, 0.8334, 0.0588], ["Si", 0.4993, 0.3331, 0.0584], ["Si", 0.6667, 0.6667, 0.0584], ["Si", 0.8338, 0.0002, 0.0584], ["Si", 0.6665, 0.1666, 0.0584], ["Si", 0.834, 0.5002, 0.0583], ["Si", 0.9997, 0.8336, 0.0578], ["Si", 0.0003, 0.3339, 0.0579], ["C", 0.1667, 0.5, 0.0729], ["C", 0.3333, 0.8333, 0.0729], ["C", 0.1667, 1.0, 0.0729], ["C", 0.3333, 0.3333, 0.0729], ["C", 0.5, 0.6667, 0.0729], ["C", 0.5, 0.1667, 0.0729], ["C", 0.6667, 0.5, 0.0729], ["C", 0.8333, 0.8333, 0.0729], ["C", 0.6667, 1.0, 0.0729], ["C", 0.8333, 0.3333, 0.0729], ["C", 0.0, 0.6667, 0.0729], ["C", 0.0, 0.1667, 0.0729], ["Si", 0.1667, 0.5, 0.1169], ["Si", 0.3333, 0.8333, 0.1169], ["Si", 0.1667, 1.0, 0.1169], ["Si", 0.3333, 0.3333, 0.1169], ["Si", 0.5, 0.6667, 0.1169], ["Si", 0.5, 0.1667, 0.1169], ["Si", 0.6667, 0.5, 0.1169], ["Si", 0.8333, 0.8333, 0.1169], ["Si", 0.6667, 1.0, 0.1169], ["Si", 0.8333, 0.3333, 0.1169], ["Si", 0.0, 0.6667, 0.1169], ["Si", 0.0, 0.1667, 0.1169], ["C", 0.1667, 0.6667, 0.1315], ["C", 0.3333, 0.0, 0.1315], ["C", 0.1667, 0.1667, 0.1315], ["C", 0.3333, 0.5, 0.1315], ["C", 0.5, 0.8333, 0.1315], ["C", 0.5, 0.3333, 0.1315], ["C", 0.6667, 0.6667, 0.1315], ["C", 0.8333, 0.0, 0.1315], ["C", 0.6667, 0.1667, 0.1315], ["C", 0.8333, 0.5, 0.1315], ["C", 0.0, 0.8333, 0.1315], ["C", 0.0, 0.3333, 0.1315], ["Si", 0.1667, 0.6667, 0.1753], ["Si", 0.3333, 0.0, 0.1753], ["Si", 0.1667, 0.1667, 0.1753], ["Si", 0.3333, 0.5, 0.1753], ["Si", 0.5, 0.8333, 0.1753], ["Si", 0.5, 0.3333, 0.1753], ["Si", 0.6667, 0.6667, 0.1753], ["Si", 0.8333, 0.0, 0.1753], ["Si", 0.6667, 0.1667, 0.1753], ["Si", 0.8333, 0.5, 0.1753], ["Si", 0.0, 0.8333, 0.1753], ["Si", 0.0, 0.3333, 0.1753], ["C", 1.0, 0.5, 0.1898], ["C", 0.1667, 0.8333, 0.1898], ["C", 0.0, 0.0, 0.1898], ["C", 0.1667, 0.3333, 0.1898], ["C", 0.3333, 0.6667, 0.1898], ["C", 0.3333, 0.1667, 0.1898], ["C", 0.5, 0.5, 0.1898], ["C", 0.6667, 0.8333, 0.1898], ["C", 0.5, 1.0, 0.1898], ["C", 0.6667, 0.3333, 0.1898], ["C", 0.8333, 0.6667, 0.1898], ["C", 0.8333, 0.1667, 0.1898], ["Si", 1.0, 0.5, 0.2337], ["Si", 0.1667, 0.8333, 0.2337], ["Si", 0.0, 0.0, 0.2337], ["Si", 0.1667, 0.3333, 0.2337], ["Si", 0.3333, 0.6667, 0.2337], ["Si", 0.3333, 0.1667, 0.2337], ["Si", 0.5, 0.5, 0.2337], ["Si", 0.6667, 0.8333, 0.2337], ["Si", 0.5, 1.0, 0.2337], ["Si", 0.6667, 0.3333, 0.2337], ["Si", 0.8333, 0.6667, 0.2337], ["Si", 0.8333, 0.1667, 0.2337], ["C", 0.1667, 0.6667, 0.2484], ["C", 0.3333, 0.0, 0.2484], ["C", 0.1667, 0.1667, 0.2484], ["C", 0.3333, 0.5, 0.2484], ["C", 0.5, 0.8333, 0.2484], ["C", 0.5, 0.3333, 0.2484], ["C", 0.6667, 0.6667, 0.2484], ["C", 0.8333, 0.0, 0.2484], ["C", 0.6667, 0.1667, 0.2484], ["C", 0.8333, 0.5, 0.2484], ["C", 0.0, 0.8333, 0.2484], ["C", 0.0, 0.3333, 0.2484], ["H", 0.1667, 0.6667, 0.2732], ["H", 0.3333, 0.0, 0.2732], ["H", 0.1667, 0.1667, 0.2732], ["H", 0.3333, 0.5, 0.2732], ["H", 0.5, 0.8333, 0.2732], ["H", 0.5, 0.3333, 0.2732], ["H", 0.6667, 0.6667, 0.2732], ["H", 0.8333, 0.0, 0.2732], ["H", 0.6667, 0.1667, 0.2732], ["H", 0.8333, 0.5, 0.2732], ["H", 0.0, 0.8333, 0.2732], ["H", 0.0, 0.3333, 0.2732], ["Mg", 0.6635, 0.1643, 0.9406], ["Ti", 0.0945, 0.8733, 0.808], ["O", 0.6651, 0.8397, 0.9618], ["Ti", 0.6031, 0.3814, 0.7503], ["O", 0.9735, 0.3819, 0.7346], ["Ti", 0.2824, 0.6185, 0.8787], ["O", 0.0857, 0.9166, 0.7336], ["O", 0.9026, 0.0894, 0.7896], ["Ti", 0.0112, 0.8595, 0.6963], ["Ti", 0.2757, 0.752, 0.7683], ["O", 0.2273, 0.395, 0.7286], ["O", 0.5044, 0.5528, 0.7964], ["O", 0.873, 0.5232, 0.85], ["O", 0.1928, 0.3519, 0.6735], ["O", 0.3011, 0.6033, 0.78], ["O", 0.4076, 0.2665, 0.728], ["Mg", 0.1475, 0.4986, 0.7006], ["O", 0.8331, 0.1618, 0.6747], ["O", 0.9577, 0.1757, 0.8466], ["O", 0.4434, 0.0876, 0.8366], ["Mg", 0.482, 0.158, 0.6987], ["O", 0.1617, 0.5278, 0.8423], ["O", 0.1879, 0.6906, 0.902], ["O", 0.465, 0.2303, 0.7827], ["Ti", 0.6554, 0.4756, 0.9377], ["O", 0.6523, 0.1343, 0.7965], ["O", 0.7748, 0.838, 0.8985], ["O", 0.837, 0.1697, 0.9618], ["O", 0.2161, 0.1898, 0.9037], ["O", 0.7955, 0.5561, 0.9052], ["Ti", 0.4749, 0.9392, 0.8268], ["O", 0.8333, 0.8408, 0.7209], ["Ti", 0.1193, 0.2534, 0.8805], ["Ti", 0.5061, 0.831, 0.9401], ["Mg", 0.6871, 0.637, 0.7039], ["O", 0.9994, 0.5006, 0.9598], ["O", 0.6628, 0.3326, 0.9625], ["O", 0.6352, 0.9389, 0.8496], ["O", 0.6917, 0.781, 0.7731], ["O", 0.7239, 0.7068, 0.8439], ["Mg", 0.9581, 0.5558, 0.7491], ["O", 0.472, 0.8671, 0.7873], ["O", 0.1615, 0.8416, 0.6749], ["O", 0.0008, 0.0015, 0.6732], ["O", 0.0483, 0.8339, 0.9028], ["Ti", 0.5805, 0.2572, 0.8153], ["O", 0.5092, 0.4957, 0.9615], ["Mg", 0.2875, 0.0726, 0.757], ["O", 0.7447, 0.2457, 0.8469], ["Ti", 0.0245, 0.5552, 0.8247], ["O", 0.8208, 0.6453, 0.9616], ["O", 0.2666, 0.9145, 0.7895], ["O", 0.1667, 0.3138, 0.7893], ["O", 0.8512, 0.6875, 0.6744], ["Ti", 0.7005, 0.642, 0.8027], ["O", 0.4393, 0.6214, 0.8524], ["O", 0.3141, 0.6707, 0.6747], ["Ti", 0.6084, 0.7698, 0.8677], ["Ti", 0.3517, 0.3663, 0.702], ["Ti", 0.4966, 0.6635, 0.7612], ["O", 0.517, 0.3605, 0.9112], ["O", 0.6549, 0.3134, 0.6741], ["Ti", 0.919, 0.9334, 0.7602], ["O", 0.4732, 0.9839, 0.6747], ["O", 0.32, 0.1632, 0.9616], ["O", 0.435, 0.7656, 0.7326], ["O", 0.0805, 0.7593, 0.8423], ["O", 0.7016, 0.0167, 0.7283], ["O", 0.9378, 0.3792, 0.7999], ["O", 0.3374, 0.1936, 0.6739], ["O", 0.6802, 0.8445, 0.6745], ["O", 0.3308, 0.0188, 0.8964], ["Mg", 0.3861, 0.2106, 0.8759], ["O", 0.6986, 0.4661, 0.792], ["Mg", 0.0112, 0.3397, 0.9378], ["O", 0.0972, 0.0021, 0.8382], ["O", 0.1708, 0.6877, 0.7282], ["Mg", 0.3328, 0.3303, 0.9384], ["Mg", 0.004, 0.6711, 0.9354], ["O", 0.6641, 0.996, 0.9169], ["Ti", 0.0852, 0.149, 0.8162], ["O", 0.5697, 0.3514, 0.8521], ["Mg", 0.8769, 0.7339, 0.8762], ["Ti", 0.3433, 0.8243, 0.7049], ["Ti", 0.8361, 0.2005, 0.8144], ["Mg", 0.3079, 0.4796, 0.8171], ["O", 0.3413, 0.8087, 0.8535], ["O", 0.4673, 0.7273, 0.9031], ["O", 0.2378, 0.2887, 0.8454], ["Ti", 0.8309, 0.9789, 0.9295], ["O", 0.5011, 0.9907, 0.962], ["O", 0.5037, 0.5019, 0.6746], ["O", 0.1718, 0.3383, 0.9612], ["O", 0.7706, 0.5283, 0.7319], ["O", 0.6426, 0.2462, 0.7346], ["Ti", 0.2047, 0.8507, 0.8798], ["Mg", 0.7701, 0.1243, 0.8795], ["Ti", 0.0623, 0.2867, 0.7523], ["O", 0.383, 0.9812, 0.731], ["O", 0.9759, 0.9903, 0.9591], ["Ti", 0.8095, 0.0034, 0.7017], ["O", 0.075, 0.6557, 0.7866], ["O", 0.944, 0.1497, 0.9073], ["Ti", 0.7335, 0.3919, 0.876], ["O", 0.765, 0.2846, 0.9048], ["O", 0.5178, 0.5436, 0.7334], ["O", 0.9084, 0.7836, 0.789], ["O", 0.9852, 0.4801, 0.675], ["O", 0.154, 0.8377, 0.9608], ["Mg", 0.812, 0.323, 0.7011], ["O", 0.3578, 0.6885, 0.9627], ["Mg", 0.573, 0.0446, 0.7555], ["O", 0.9832, 0.1107, 0.7322], ["O", 0.1774, 0.4295, 0.8986], ["O", 0.1105, 0.044, 0.7817], ["Mg", 0.1826, 0.0054, 0.9326]]}, "structure_after_r2scan": {"lattice_angstrom": [[9.228, 5.328, 0.0], [-9.228, 5.328, 0.0], [0.0, 0.0, 43.09]], "sites_fractional": [["Si", 0.9969, 0.4973, 0.6374], ["Si", 0.1673, 0.8351, 0.636], ["Si", 0.0011, 0.0025, 0.6346], ["Si", 0.1703, 0.3357, 0.6357], ["Si", 0.3313, 0.6673, 0.6363], ["Si", 0.3333, 0.1718, 0.6358], ["Si", 0.5016, 0.501, 0.6356], ["Si", 0.6685, 0.8351, 0.6367], ["Si", 0.4972, 0.9971, 0.6365], ["Si", 0.6642, 0.3305, 0.6367], ["Si", 0.8368, 0.6687, 0.6362], ["Si", 0.8344, 0.1666, 0.6364], ["C", 0.1643, 0.6664, 0.6221], ["C", 0.3333, 0.0026, 0.622], ["C", 0.1667, 0.1682, 0.621], ["C", 0.3357, 0.5032, 0.6214], ["C", 0.4999, 0.8324, 0.6222], ["C", 0.5009, 0.3349, 0.6211], ["C", 0.6687, 0.6681, 0.6223], ["C", 0.8338, 0.0009, 0.6213], ["C", 0.666, 0.1643, 0.6221], ["C", 0.832, 0.4994, 0.6224], ["C", 0.0016, 0.8352, 0.6212], ["C", 0.0011, 0.3334, 0.622], ["Si", 0.1658, 0.6664, 0.578], ["Si", 0.3333, 0.0006, 0.5778], ["Si", 0.1666, 0.1669, 0.5774], ["Si", 0.3338, 0.5008, 0.5776], ["Si", 0.5, 0.833, 0.5779], ["Si", 0.5003, 0.3336, 0.5776], ["Si", 0.6669, 0.6667, 0.5779], ["Si", 0.8332, 0.0003, 0.5775], ["Si", 0.6664, 0.1659, 0.578], ["Si", 0.8329, 0.4997, 0.5781], ["Si", 0.0004, 0.8334, 0.5774], ["Si", 0.0001, 0.3332, 0.578], ["C", 0.1667, 0.5, 0.5631], ["C", 0.3333, 0.8333, 0.5631], ["C", 0.1667, 1.0, 0.5631], ["C", 0.3333, 0.3333, 0.5631], ["C", 0.5, 0.6667, 0.5631], ["C", 0.5, 0.1667, 0.5631], ["C", 0.6667, 0.5, 0.5631], ["C", 0.8333, 0.8333, 0.5631], ["C", 0.6667, 1.0, 0.5631], ["C", 0.8333, 0.3333, 0.5631], ["C", 0.0, 0.6667, 0.5631], ["C", 0.0, 0.1667, 0.5631], ["Si", 0.1667, 0.5, 0.5191], ["Si", 0.3333, 0.8333, 0.5191], ["Si", 0.1667, 1.0, 0.5191], ["Si", 0.3333, 0.3333, 0.5191], ["Si", 0.5, 0.6667, 0.5191], ["Si", 0.5, 0.1667, 0.5191], ["Si", 0.6667, 0.5, 0.5191], ["Si", 0.8333, 0.8333, 0.5191], ["Si", 0.6667, 1.0, 0.5191], ["Si", 0.8333, 0.3333, 0.5191], ["Si", 0.0, 0.6667, 0.5191], ["Si", 0.0, 0.1667, 0.5191], ["C", 0.1667, 0.6667, 0.5045], ["C", 0.3333, 0.0, 0.5045], ["C", 0.1667, 0.1667, 0.5045], ["C", 0.3333, 0.5, 0.5045], ["C", 0.5, 0.8333, 0.5045], ["C", 0.5, 0.3333, 0.5045], ["C", 0.6667, 0.6667, 0.5045], ["C", 0.8333, 0.0, 0.5045], ["C", 0.6667, 0.1667, 0.5045], ["C", 0.8333, 0.5, 0.5045], ["C", 0.0, 0.8333, 0.5045], ["C", 0.0, 0.3333, 0.5045], ["Si", 0.1667, 0.6667, 0.4607], ["Si", 0.3333, 0.0, 0.4607], ["Si", 0.1667, 0.1667, 0.4607], ["Si", 0.3333, 0.5, 0.4607], ["Si", 0.5, 0.8333, 0.4607], ["Si", 0.5, 0.3333, 0.4607], ["Si", 0.6667, 0.6667, 0.4607], ["Si", 0.8333, 0.0, 0.4607], ["Si", 0.6667, 0.1667, 0.4607], ["Si", 0.8333, 0.5, 0.4607], ["Si", 0.0, 0.8333, 0.4607], ["Si", 0.0, 0.3333, 0.4607], ["C", 1.0, 0.5, 0.4462], ["C", 0.1667, 0.8333, 0.4462], ["C", 0.0, 0.0, 0.4462], ["C", 0.1667, 0.3333, 0.4462], ["C", 0.3333, 0.6667, 0.4462], ["C", 0.3333, 0.1667, 0.4462], ["C", 0.5, 0.5, 0.4462], ["C", 0.6667, 0.8333, 0.4462], ["C", 0.5, 1.0, 0.4462], ["C", 0.6667, 0.3333, 0.4462], ["C", 0.8333, 0.6667, 0.4462], ["C", 0.8333, 0.1667, 0.4462], ["Si", 1.0, 0.5, 0.4022], ["Si", 0.1667, 0.8333, 0.4022], ["Si", 0.0, 0.0, 0.4022], ["Si", 0.1667, 0.3333, 0.4022], ["Si", 0.3333, 0.6667, 0.4022], ["Si", 0.3333, 0.1667, 0.4022], ["Si", 0.5, 0.5, 0.4022], ["Si", 0.6667, 0.8333, 0.4022], ["Si", 0.5, 1.0, 0.4022], ["Si", 0.6667, 0.3333, 0.4022], ["Si", 0.8333, 0.6667, 0.4022], ["Si", 0.8333, 0.1667, 0.4022], ["C", 0.1667, 0.6667, 0.3876], ["C", 0.3333, 0.0, 0.3876], ["C", 0.1667, 0.1667, 0.3876], ["C", 0.3333, 0.5, 0.3876], ["C", 0.5, 0.8333, 0.3876], ["C", 0.5, 0.3333, 0.3876], ["C", 0.6667, 0.6667, 0.3876], ["C", 0.8333, 0.0, 0.3876], ["C", 0.6667, 0.1667, 0.3876], ["C", 0.8333, 0.5, 0.3876], ["C", 0.0, 0.8333, 0.3876], ["C", 0.0, 0.3333, 0.3876], ["H", 0.1667, 0.6667, 0.3628], ["H", 0.3333, 0.0, 0.3628], ["H", 0.1667, 0.1667, 0.3628], ["H", 0.3333, 0.5, 0.3628], ["H", 0.5, 0.8333, 0.3628], ["H", 0.5, 0.3333, 0.3628], ["H", 0.6667, 0.6667, 0.3628], ["H", 0.8333, 0.0, 0.3628], ["H", 0.6667, 0.1667, 0.3628], ["H", 0.8333, 0.5, 0.3628], ["H", 0.0, 0.8333, 0.3628], ["H", 0.0, 0.3333, 0.3628], ["Si", 1.0, 0.4988, 0.9982], ["Si", 0.1647, 0.8327, 0.9985], ["Si", 0.9957, 0.9969, 0.9984], ["Si", 0.167, 0.332, 0.9992], ["Si", 0.3343, 0.6671, 0.0005], ["Si", 0.3299, 0.1631, 0.9993], ["Si", 0.5008, 0.4992, 0.0003], ["Si", 0.6664, 0.8328, 0.0015], ["Si", 0.4969, 0.9967, 0.0007], ["Si", 0.6657, 0.3328, 0.0014], ["Si", 0.8317, 0.6629, 0.9994], ["Si", 0.8348, 0.1662, 0.0002], ["C", 0.166, 0.666, 0.0134], ["C", 0.3317, 0.998, 0.0141], ["C", 0.1633, 0.1635, 0.0139], ["C", 0.3339, 0.4994, 0.014], ["C", 0.5004, 0.8329, 0.0155], ["C", 0.4979, 0.3313, 0.0146], ["C", 0.6667, 0.6661, 0.0142], ["C", 0.8327, 0.9991, 0.0145], ["C", 0.6659, 0.1651, 0.0141], ["C", 0.8338, 0.4985, 0.0145], ["C", 0.9975, 0.8317, 0.0136], ["C", 0.0007, 0.3334, 0.014], ["Si", 0.1662, 0.6664, 0.0578], ["Si", 0.3327, 0.9994, 0.0581], ["Si", 0.1655, 0.1656, 0.0579], ["Si", 0.3333, 0.4997, 0.0581], ["Si", 0.5, 0.8333, 0.0589], ["Si", 0.4992, 0.3327, 0.0584], ["Si", 0.6667, 0.6665, 0.0584], ["Si", 0.8337, 1.0, 0.0584], ["Si", 0.6665, 0.1664, 0.0584], ["Si", 0.8339, 0.4999, 0.0582], ["Si", 0.9995, 0.8332, 0.0578], ["Si", 0.0003, 0.3336, 0.058], ["C", 0.1667, 0.5, 0.0729], ["C", 0.3333, 0.8333, 0.0729], ["C", 0.1667, 1.0, 0.0729], ["C", 0.3333, 0.3333, 0.0729], ["C", 0.5, 0.6667, 0.0729], ["C", 0.5, 0.1667, 0.0729], ["C", 0.6667, 0.5, 0.0729], ["C", 0.8333, 0.8333, 0.0729], ["C", 0.6667, 1.0, 0.0729], ["C", 0.8333, 0.3333, 0.0729], ["C", 0.0, 0.6667, 0.0729], ["C", 0.0, 0.1667, 0.0729], ["Si", 0.1667, 0.5, 0.1169], ["Si", 0.3333, 0.8333, 0.1169], ["Si", 0.1667, 1.0, 0.1169], ["Si", 0.3333, 0.3333, 0.1169], ["Si", 0.5, 0.6667, 0.1169], ["Si", 0.5, 0.1667, 0.1169], ["Si", 0.6667, 0.5, 0.1169], ["Si", 0.8333, 0.8333, 0.1169], ["Si", 0.6667, 1.0, 0.1169], ["Si", 0.8333, 0.3333, 0.1169], ["Si", 0.0, 0.6667, 0.1169], ["Si", 0.0, 0.1667, 0.1169], ["C", 0.1667, 0.6667, 0.1315], ["C", 0.3333, 0.0, 0.1315], ["C", 0.1667, 0.1667, 0.1315], ["C", 0.3333, 0.5, 0.1315], ["C", 0.5, 0.8333, 0.1315], ["C", 0.5, 0.3333, 0.1315], ["C", 0.6667, 0.6667, 0.1315], ["C", 0.8333, 0.0, 0.1315], ["C", 0.6667, 0.1667, 0.1315], ["C", 0.8333, 0.5, 0.1315], ["C", 0.0, 0.8333, 0.1315], ["C", 0.0, 0.3333, 0.1315], ["Si", 0.1667, 0.6667, 0.1753], ["Si", 0.3333, 0.0, 0.1753], ["Si", 0.1667, 0.1667, 0.1753], ["Si", 0.3333, 0.5, 0.1753], ["Si", 0.5, 0.8333, 0.1753], ["Si", 0.5, 0.3333, 0.1753], ["Si", 0.6667, 0.6667, 0.1753], ["Si", 0.8333, 0.0, 0.1753], ["Si", 0.6667, 0.1667, 0.1753], ["Si", 0.8333, 0.5, 0.1753], ["Si", 0.0, 0.8333, 0.1753], ["Si", 0.0, 0.3333, 0.1753], ["C", 1.0, 0.5, 0.1898], ["C", 0.1667, 0.8333, 0.1898], ["C", 0.0, 0.0, 0.1898], ["C", 0.1667, 0.3333, 0.1898], ["C", 0.3333, 0.6667, 0.1898], ["C", 0.3333, 0.1667, 0.1898], ["C", 0.5, 0.5, 0.1898], ["C", 0.6667, 0.8333, 0.1898], ["C", 0.5, 1.0, 0.1898], ["C", 0.6667, 0.3333, 0.1898], ["C", 0.8333, 0.6667, 0.1898], ["C", 0.8333, 0.1667, 0.1898], ["Si", 1.0, 0.5, 0.2337], ["Si", 0.1667, 0.8333, 0.2337], ["Si", 0.0, 0.0, 0.2337], ["Si", 0.1667, 0.3333, 0.2337], ["Si", 0.3333, 0.6667, 0.2337], ["Si", 0.3333, 0.1667, 0.2337], ["Si", 0.5, 0.5, 0.2337], ["Si", 0.6667, 0.8333, 0.2337], ["Si", 0.5, 1.0, 0.2337], ["Si", 0.6667, 0.3333, 0.2337], ["Si", 0.8333, 0.6667, 0.2337], ["Si", 0.8333, 0.1667, 0.2337], ["C", 0.1667, 0.6667, 0.2484], ["C", 0.3333, 0.0, 0.2484], ["C", 0.1667, 0.1667, 0.2484], ["C", 0.3333, 0.5, 0.2484], ["C", 0.5, 0.8333, 0.2484], ["C", 0.5, 0.3333, 0.2484], ["C", 0.6667, 0.6667, 0.2484], ["C", 0.8333, 0.0, 0.2484], ["C", 0.6667, 0.1667, 0.2484], ["C", 0.8333, 0.5, 0.2484], ["C", 0.0, 0.8333, 0.2484], ["C", 0.0, 0.3333, 0.2484], ["H", 0.1667, 0.6667, 0.2732], ["H", 0.3333, 0.0, 0.2732], ["H", 0.1667, 0.1667, 0.2732], ["H", 0.3333, 0.5, 0.2732], ["H", 0.5, 0.8333, 0.2732], ["H", 0.5, 0.3333, 0.2732], ["H", 0.6667, 0.6667, 0.2732], ["H", 0.8333, 0.0, 0.2732], ["H", 0.6667, 0.1667, 0.2732], ["H", 0.8333, 0.5, 0.2732], ["H", 0.0, 0.8333, 0.2732], ["H", 0.0, 0.3333, 0.2732], ["Mg", 0.6659, 0.1633, 0.9409], ["Ti", 0.0952, 0.8649, 0.8071], ["O", 0.6656, 0.8397, 0.9621], ["Ti", 0.6051, 0.3783, 0.75], ["O", 0.9798, 0.3853, 0.7345], ["Ti", 0.2908, 0.6136, 0.8794], ["O", 0.0851, 0.913, 0.7334], ["O", 0.8972, 0.0687, 0.7923], ["Ti", 0.0126, 0.8587, 0.6959], ["Ti", 0.2798, 0.7487, 0.768], ["O", 0.2361, 0.3976, 0.7285], ["O", 0.5055, 0.5482, 0.7965], ["O", 0.8805, 0.5179, 0.8503], ["O", 0.1939, 0.3494, 0.6735], ["O", 0.3022, 0.5978, 0.7801], ["O", 0.4107, 0.2635, 0.7278], ["Mg", 0.1511, 0.4979, 0.6999], ["O", 0.8342, 0.1609, 0.6751], ["O", 0.9629, 0.1742, 0.8474], ["O", 0.4456, 0.0807, 0.8353], ["Mg", 0.4854, 0.1564, 0.6984], ["O", 0.1688, 0.524, 0.8427], ["O", 0.1946, 0.6868, 0.9019], ["O", 0.47, 0.2269, 0.7823], ["Ti", 0.6549, 0.4737, 0.9379], ["O", 0.6574, 0.1314, 0.7963], ["O", 0.7792, 0.8371, 0.8992], ["O", 0.8373, 0.166, 0.9619], ["O", 0.215, 0.181, 0.9044], ["O", 0.7947, 0.5523, 0.9048], ["Ti", 0.4846, 0.9356, 0.8274], ["O", 0.8358, 0.8404, 0.7211], ["Ti", 0.1228, 0.2481, 0.8808], ["Ti", 0.5073, 0.8308, 0.9401], ["Mg", 0.6904, 0.6358, 0.704], ["O", 0.9998, 0.4973, 0.96], ["O", 0.6631, 0.331, 0.9625], ["O", 0.6444, 0.9356, 0.8499], ["O", 0.6922, 0.7755, 0.7733], ["O", 0.7285, 0.7029, 0.8439], ["Mg", 0.9645, 0.5597, 0.7484], ["O", 0.4728, 0.8647, 0.7877], ["O", 0.1636, 0.8416, 0.6749], ["O", 0.001, 0.0016, 0.6735], ["O", 0.0534, 0.8284, 0.9027], ["Ti", 0.5838, 0.2506, 0.8153], ["O", 0.5094, 0.4931, 0.9617], ["Mg", 0.29, 0.0701, 0.7565], ["O", 0.7457, 0.2385, 0.8471], ["Ti", 0.031, 0.55, 0.8247], ["O", 0.8204, 0.6419, 0.9615], ["O", 0.2638, 0.9094, 0.7873], ["O", 0.1647, 0.3063, 0.7897], ["O", 0.8519, 0.6867, 0.6745], ["Ti", 0.7035, 0.6383, 0.8024], ["O", 0.445, 0.6157, 0.853], ["O", 0.3171, 0.67, 0.6746], ["Ti", 0.6146, 0.7657, 0.868], ["Ti", 0.3531, 0.3603, 0.7003], ["Ti", 0.4978, 0.656, 0.7612], ["O", 0.5142, 0.3575, 0.9116], ["O", 0.6558, 0.3135, 0.6742], ["Ti", 0.919, 0.9315, 0.7607], ["O", 0.4757, 0.9828, 0.6746], ["O", 0.3209, 0.1604, 0.9618], ["O", 0.435, 0.7603, 0.733], ["O", 0.0901, 0.756, 0.8419], ["O", 0.7031, 0.011, 0.7289], ["O", 0.9425, 0.3714, 0.8012], ["O", 0.3379, 0.1922, 0.6738], ["O", 0.6809, 0.8437, 0.6746], ["O", 0.3347, 0.0154, 0.8957], ["Mg", 0.3872, 0.2101, 0.8761], ["O", 0.702, 0.4641, 0.792], ["Mg", 0.0117, 0.3354, 0.9385], ["O", 0.0933, 0.9917, 0.8381], ["O", 0.1741, 0.688, 0.7281], ["Mg", 0.332, 0.3265, 0.9387], ["Mg", 0.0059, 0.6678, 0.9361], ["O", 0.6653, 0.9951, 0.9169], ["Ti", 0.0848, 0.1394, 0.8166], ["O", 0.5731, 0.3446, 0.8524], ["Mg", 0.8802, 0.7331, 0.8769], ["Ti", 0.3477, 0.8233, 0.7044], ["Ti", 0.8385, 0.1921, 0.8151], ["Mg", 0.3101, 0.4729, 0.8174], ["O", 0.3503, 0.8062, 0.8538], ["O", 0.4746, 0.725, 0.9033], ["O", 0.2413, 0.2791, 0.8458], ["Ti", 0.8325, 0.9781, 0.9304], ["O", 0.503, 0.9902, 0.9621], ["O", 0.5039, 0.4997, 0.6745], ["O", 0.1721, 0.3355, 0.9615], ["O", 0.7737, 0.5263, 0.732], ["O", 0.6475, 0.2446, 0.7344], ["Ti", 0.2096, 0.8451, 0.8796], ["Mg", 0.7756, 0.1226, 0.88], ["Ti", 0.0727, 0.2929, 0.7517], ["O", 0.3887, 0.9807, 0.7306], ["O", 0.9752, 0.988, 0.9595], ["Ti", 0.8104, 0.0011, 0.7015], ["O", 0.0775, 0.6504, 0.7867], ["O", 0.9472, 0.149, 0.9078], ["Ti", 0.7385, 0.3894, 0.876], ["O", 0.7703, 0.2838, 0.9052], ["O", 0.5247, 0.5397, 0.7338], ["O", 0.9102, 0.7774, 0.7883], ["O", 0.9882, 0.481, 0.6749], ["O", 0.1555, 0.8349, 0.961], ["Mg", 0.8159, 0.3259, 0.7007], ["O", 0.3603, 0.6882, 0.9626], ["Mg", 0.5769, 0.0441, 0.7555], ["O", 0.9854, 0.1125, 0.7337], ["O", 0.1893, 0.4268, 0.8988], ["O", 0.1123, 0.0389, 0.7817], ["Mg", 0.1889, 0.0016, 0.9326]]}, "definitions": "The barrier for holes is the channel's valence edge less the insulator's, and that for electrons is the insulator's conduction edge less the channel's. By our own rule, the glass's valence edge passes over one filled level for every 20 anions, which in oxides usually puts it 0.2 to 0.7 eV under the highest, and with nitrogen can put it further. Its conduction edge passes over up to as many empty levels that are spread over fewer than ten atoms.", "run_times": ["r²SCAN and HSE06 on the channel's crystal (8 atoms): 8 s on 16 vCPUs (Intel Xeon).", "melt, quench and vibrations of the glass with PET-MAD, 6 runs (112 atoms): 1,407 to 3,600 s each on 4 vCPUs (AMD EPYC, Intel Xeon).", "r²SCAN relaxation of the glass in the DFT code, 6 runs (112 atoms): 219 to 742 s each on 16 vCPUs (AMD EPYC, Intel Xeon).", "levels of the glass in the DFT code, once with HSE06 and twice with dielectric-dependent PBE0, 6 runs (112 atoms): 302 to 437 s each on 16 vCPUs (AMD EPYC).", "melt and quench of the insulator on the channel with PET-MAD, 10 runs (284 atoms): 1,394 to 3,606 s each on 16 vCPUs (AMD EPYC).", "r²SCAN relaxation of the stack in the DFT code, 10 runs (380 atoms): 196 to 665 s each on 16 vCPUs (AMD EPYC, Intel Xeon)."]}